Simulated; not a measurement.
{"formula": "GaBF4", "space_group": "Pnma", "property": "Seebeck coefficient against doping and temperature", "of": {"carriers": "holes"}, "method": {"name": "Boltzmann equation at a constant relaxation time, on r²SCAN's bands with spin–orbit coupling", "program": "The DFT code and BoltzTraP2 26.3.1", "known_error": "In our only tests with gaps over 1 eV in r²SCAN, on three oxides and TiCoSb, whose gaps reach 2.2 eV, it fell short of all 14 measured coefficients, typically by a third. Our checks add no k-points between the lines that a note describes, so a value can occasionally be off by several times what they show, above all where many bands cross near an edge, as in a supercell."}, "notes": ["Each mass is that of one parabolic band with as many holes and the same conductivity or Seebeck coefficient.", "The values without an axis are for grains of all orientations side by side.", "While one sign of carrier conducts, the coefficient depends on how the relaxation time changes with energy, and not on its length. The second set of values has scattering in proportion to the density of states, which in doped crystals missed measurements by more, nearly always falling short, and sometimes had the wrong sign.", "Doping only moves the Fermi level in the static crystal's bands, which is crude at 10²¹ per cm³. Phonon drag and polarons are left out, and whether the crystal can be so doped or so heated isn't calculated.", "The remaining notes are on the crystal's structure and ground state.", "The gap of a halide in r²SCAN is typically 25 to 35% too narrow, by our tests."], "caution": "Some of these results are doubtful; see the notes after them.", "structure": {"cell": {"a": 8.698, "b": 5.434, "c": 7.098}, "sites": [["Ga", "4c", 0.1929, 0.25, 0.1842], ["B", "4c", 0.076, 0.25, 0.6778], ["F", "4c", 0.1923, 0.25, 0.5396], ["F", "4c", 0.4312, 0.25, 0.9039], ["F", "8d", 0.0943, 0.0388, 0.791]], "relaxed_in": "r²SCAN", "starting_structure": "a calculated one from the Alexandria database"}, "values": {"net_doping_per_cm3": [1e+18, 1e+19, 1e+20, 1e+21], "seebeck_coefficient_microvolt_per_K": {"300 K": [777, 578, 380, 183], "600 K": [839, 640, 442, 245], "900 K": [874, 676, 478, 280]}, "seebeck_coefficient_with_scattering_by_density_of_states_microvolt_per_K": {"300 K": [752, 554, 356, 165], "600 K": [850, 652, 454, 263], "900 K": [929, 731, 533, 340]}, "seebeck_coefficient_by_axis_microvolt_per_K": {"a": {"300 K": [772, 573, 375, 177], "600 K": [822, 624, 425, 226], "900 K": [854, 656, 457, 259]}, "b": {"300 K": [784, 586, 388, 192], "600 K": [854, 655, 457, 260], "900 K": [886, 687, 489, 291]}, "c": {"300 K": [790, 591, 394, 204], "600 K": [895, 696, 498, 304], "900 K": [935, 737, 539, 341]}}, "conductivity_over_relaxation_time_1e18_per_ohm_m_s": {"300 K": [0.0045, 0.045, 0.45, 4.2], "600 K": [0.0035, 0.035, 0.34, 3.3], "900 K": [0.003, 0.03, 0.3, 2.9]}, "conductivity_over_relaxation_time_by_axis_1e18_per_ohm_m_s": {"a": {"300 K": [0.0085, 0.085, 0.85, 7.9], "600 K": [0.006, 0.06, 0.59, 5.6], "900 K": [0.0047, 0.047, 0.47, 4.5]}, "b": {"300 K": [0.0042, 0.042, 0.42, 4.0], "600 K": [0.0035, 0.035, 0.35, 3.4], "900 K": [0.0032, 0.032, 0.32, 3.2]}, "c": {"300 K": [0.00085, 0.0085, 0.085, 0.81], "600 K": [0.00087, 0.0087, 0.087, 0.87], "900 K": [0.00099, 0.0099, 0.099, 1.0]}}, "fermi_level_below_the_valence_band_top_eV": {"300 K": [-0.18, -0.12, -0.06, 0.01], "600 K": [-0.41, -0.29, -0.17, -0.04], "900 K": [-0.65, -0.47, -0.29, -0.1]}, "conductivity_mass_in_electron_masses": {"300 K": [6.2, 6.2, 6.3, 6.6], "600 K": [8.2, 8.2, 8.2, 8.5], "900 K": [9.5, 9.5, 9.5, 9.8]}, "seebeck_mass_in_electron_masses": {"300 K": [9.0, 9.0, 8.9, 8.3], "600 K": [7.2, 7.2, 7.2, 7.0], "900 K": [6.4, 6.4, 6.4, 6.2]}, "highest_power_factor_over_relaxation_time_1e10_W_per_m_K2_s": {"300 K": 14, "600 K": 20, "900 K": 23}, "doping_at_that_power_factor_per_cm3": {"300 K": 1e+21, "600 K": 1e+21, "900 K": 1e+21}, "seebeck_coefficient_at_that_power_factor_microvolt_per_K": {"300 K": 183, "600 K": 245, "900 K": 280}, "gap_of_these_bands_eV": 5.35}, "ground_state": {"method": "r²SCAN", "program": "dft", "energy_above_hull_meV_per_atom": 11, "magnetic_order": "none"}, "notes_on_the_results": {"notes": ["The holes are so heavy that they may hop rather than move in bands, which the calculation assumes.", "The bands have a gap of 5.35 eV, against a gap of 5.36 eV without spin–orbit coupling.", "Within 0.3 eV of their top, the valence bands have maxima at the zone-boundary point k = (0, 0.5, 0) (one valley), at the zone-boundary point k = (0, 0.5, 0.5) (one valley, 0.02 eV lower) and at the zone-boundary point k = (0.5, 0.5, 0.5) (one valley, shared by 2 bands, 0.11 eV lower). Here k is in the reciprocal axes of the conventional cell. Valleys with a barrier of under 15 meV between them count as one. Where two bands cross, the interpolation can make the crossing look like a valley.", "The sums count the calculated bands' states within 1.2 eV of the band edges, with BoltzTraP2's limit on the Fermi function's argument (fd._FD_XMAX) set to 60. For the second set, our script finds the mean squared velocity at each energy in bins of 0.005 meV, on up to eight randomly shifted k-meshes.", "BoltzTraP2 interpolated the bands from 350 k-points that symmetry leaves distinct, and misses further points near the edges by about 1 meV. The crystal's lattice planes lie up to 8.7 Å apart, so each k-point near a band edge was put on a line of 12 across the zone, at right angles to those planes. As a check, the sums were repeated with lines of half as many, and with a Fourier series that is smoother from one line to the next, each time with other random shifts. That changes the given tables of Seebeck coefficients and conductivities by 3% or less, with a coefficient's size taken as at least 86 μV/K and at most 500.", "The highest power factor is sought among the dopings of 10¹⁷ to 10²¹ per cm³ that give the coefficient the carriers' own sign, and leave the Fermi level within 0.5 eV of the gap. At 300, 600 and 900 K it is still rising at one of those limits."]}, "run_times": {"this_property": ["r²SCAN+SOC single point with band energies, 2 runs (24 atoms, 36 k-points): 21 s (bands at 30 k-points) and 70 s (bands at 143 k-points) on 16 vCPUs.", "r²SCAN+SOC single point with band energies (24 atoms, 36 k-points, bands at 211 k-points): 3.6 min on 16 vCPUs (Intel Xeon).", "BoltzTraP2, band interpolation and Boltzmann transport, 3 runs (24 atoms, 10 bands): from 18 s to 20 s (both of those: 350 irreducible k-points) on 4 vCPUs (AMD EPYC), summing to 56 s.", "BoltzTraP2, band interpolation and search for valleys (24 atoms, 10 bands, 145 irreducible k-points): 2 s on 4 vCPUs (AMD EPYC).", "Together these used 87 vCPU-minutes."]}}